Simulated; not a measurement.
{"formula": "PdSe2", "space_group": "Pbca", "property": "relaxed structure and ground state", "method": {"name": "r²SCAN", "program": "ABINIT 10.8.3", "in_general": "The crystal is relaxed with density functional theory in ABINIT, a plane-wave PAW code, using r²SCAN, a meta-GGA functional, with spin. DFT starts from a learned potential's guess (PET-MAD or PET-OMat) where that lies near the starting structure, and from the starting structure too where the guess goes far. A few collinear magnetic orders are tried wherever a moment survives, and the relaxation keeps the starting symmetry unless such an order lowers it. All this is at 0 K, for perfectly ordered crystals, without zero-point energy, spin–orbit coupling, a Hubbard U or long-range dispersion forces. ABINIT's PAW files are the JTH set, which was made with PBE."}, "structure": {"cell": {"a": 5.77, "b": 5.911, "c": 8.13}, "sites": [["Pd", "4a", 0, 0, 0], ["Se", "8c", 0.1109, 0.1185, 0.4107]], "relaxed_in": "r²SCAN", "starting_structure": "a measured one from the Crystallography Open Database", "before_relaxation": {"space_group": "Pbca", "cell": {"a": 5.72, "b": 5.8, "c": 7.67}, "sites": [["Pd", "4a", 0, 0, 0], ["Se", "8c", 0.11, 0.12, 0.41]]}}, "values": {"volume_Å3_per_atom": 23.11, "density_g_per_cm3": 6.33, "formation_energy_eV_per_atom": -0.318, "band_gap_eV": 0.32, "least_direct_gap_eV": 0.88, "magnetic_order": "none"}, "measured": ["Measured at an unlisted temperature: a = 5.720 Å, b = 5.800 Å and c = 7.670 Å (Naturwissenschaften 44, 229, 1957; COD 1539273). The relaxed volume is 9.0% larger. In the measured cell, the relaxed fractional coordinates put every atom within 0.02 Å of its measured place."], "notes_on_the_results": {"notes": ["Relaxed PdSe₂: space group Pbca, 12 atoms in the primitive cell, 23.11 Å³ per atom, 6.33 g/cm³", "Neighbours: Pd has 6 Se (2 at 2.45, 2 at 2.46 and 2 at 3.47 Å) [PdSe₄ square, angles 86 to 94°; 2 more Se at 3.67 Å]. Se has 1 Se at 2.39 Å and 3 Pd (1 at 2.45, 1 at 2.46 and 1 at 3.47 Å).", "The strongest bonds, judged by their lengths, form layers, and the shortest contact between those is Pd–Se at 3.47 Å.", "Formation energy: −0.318 eV per atom, from fcc Pd (space group Fm-3m, ferromagnetic in r²SCAN, unlike the real metal; the moments lower it by about 10 meV per atom) and trigonal Se (space group P3_121).", "Magnetism: no moments survive from a start with parallel spins.", "Band gap (r²SCAN): 0.32 eV, indirect, from Γ to a point near k = (0.35, 0.44, 0.03). The least direct gap is 0.88 eV, at a point near k = (0.29, 0, 0). Here k is in the reciprocal axes of the conventional cell."]}, "run_times": {"this_calculation": ["ABINIT, r²SCAN single point, 2 runs (12 atoms): 4.9 min (24 k-points, spin-polarised, light settings) and 5.3 min (128 k-points) on 16 vCPUs (AMD EPYC).", "The learned potential PET-OMat, finite-difference Hessian to precondition DFT's relaxation, 2 runs (12 atoms): 10 to 11 s each on 4 vCPUs (AMD EPYC).", "ABINIT, r²SCAN relaxation, 2 runs (12 atoms): 8.6 min (36 k-points, 4 steps) and 13 min (72 k-points, 3 steps) on 16 vCPUs (AMD EPYC).", "ABINIT, r²SCAN single point with band energies (12 atoms, 72 k-points, bands at 166 k-points): 7.0 min on 16 vCPUs (AMD EPYC).", "Together these used 10 vCPU-hours."]}}